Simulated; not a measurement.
{"formula": "MoO2Br2", "space_group": "Cc", "property": "quasiparticle band gap", "method": {"name": "G₀W₀ from r²SCAN, without phonons or spin–orbit coupling, but for the values that name the coupling", "program": "dft", "known_error": "In our tests on 47 oxides of early transition metals, G₀W₀ from r²SCAN was nearly always too wide: by 0.3 eV on average against ten band gaps, and by 1.2 against 37 edges of absorption. With Ti, V or Cr that is probably partly because our basis is incomplete."}, "notes": ["For the gap with spin–orbit coupling, each band edge is moved as the coupling moves it in r²SCAN.", "Excitons absorb light below this gap: by some tens of meV in a covalent semiconductor, by up to several tenths of an eV in an oxide, and by 1 to 4 eV where molecular ions or separate groups, such as NO₂⁻ or VO₄³⁻, hold them.", "The DFT code gives the quasiparticle levels, and our own scripts extrapolate them in plane waves and k-points and interpolate them onto a denser mesh of k-points.", "Coordinates of k are in the reciprocal axes of the conventional cell."], "values": {"band_gap_eV": 2.81, "gap_type": "indirect, but nearly direct", "valence_top_at": "Γ", "conduction_bottom_at": "near k = (0.67, 0.07, 0)", "least_direct_gap_eV": 2.84, "least_direct_gap_at": "near k = (0, 0.09, 0)", "numerical_error_eV": 0.06, "quasiparticle_weight_at_valence_top": 0.71, "quasiparticle_weight_at_conduction_bottom": 0.73, "gap_between_the_same_states_in_r²SCAN_eV": 1.55, "gap_between_the_same_states_with_bare_exchange_eV": 9.3, "band_gap_with_spin_orbit_eV": 2.7, "least_direct_gap_with_spin_orbit_eV": 2.72}, "structure": {"cell": {"a": 15.43, "b": 3.91, "c": 7.65, "beta": 104.21}, "sites": [["Mo", "4a", 0, 0.0686, 0], ["O", "4a", 0, 0.0111, 0.7742], ["O", "4a", 0, 0.4927, 0.5197], ["Br", "4a", 0.1611, 0.0198, 0.6227], ["Br", "4a", 0.3389, 0.4805, 0.9632]], "relaxed_in": "r²SCAN+rVV10", "starting_structure": "a calculated one from the Materials Project"}, "ground_state": {"method": "r²SCAN+rVV10", "program": "dft", "energy_above_hull_meV_per_atom": 0, "band_gap_eV": 1.52, "magnetic_order": "none"}, "notes_on_the_results": {"notes": ["G₀W₀ starts from r²SCAN without rVV10, whose gap on this structure is 1.52 eV.", "At their nearest, the two edges' k-points lie 0.30 Å⁻¹ apart.", "Other k-points, in another valley or along a flat band, lie so near an edge in energy that whether the gap is direct is too close to tell. Taken at face value, the valence band is about as high at a point near k = (0, 0.2, 0) as at Γ, and the conduction band is 0.03 eV higher at a point near k = (0, 0.09, 0) than at a point near k = (0.67, 0.07, 0).", "On 36 k-points, with the screening and the empty bands cut off at 100 eV, G₀W₀'s gap is an unconverged 2.91 eV. Extrapolating the mesh, from 12 and 36 points, changes that by −0.01 eV. Extrapolating the basis, by runs with harder PAW files and cutoffs of up to 260 eV on a coarser mesh, and by a remainder that is fitted to higher cutoffs in small cells, changes it by −0.09 eV. An edge lies between the mesh's points, where the correction is interpolated. The numerical error is about ±0.06 eV, mostly from the basis."]}, "run_times": {"this_property": ["G₀W₀@r²SCAN quasiparticle energies with their ground state, 4 runs (10 atoms): from 17 s (4 k-points, 548 bands, 100 eV screening cutoff) to 74 s (4 k-points, 1,137 bands, 165 eV screening cutoff) on 4 vCPUs (Intel Xeon), summing to 3.1 min.", "G₀W₀@r²SCAN quasiparticle energies with their ground state, 2 runs (10 atoms): 25 s (36 k-points, 548 bands, 100 eV screening cutoff) and 31 s (4 k-points, 2,190 bands, 260 eV screening cutoff) on 16 vCPUs (AMD EPYC).", "r²SCAN+rVV10 single point with band energies, 2 runs (10 atoms, 36 k-points): 15 s (bands at 11 k-points) and 15 s (bands at 2 k-points) on 4 vCPUs (Intel Xeon).", "r²SCAN single point, 2 runs (10 atoms): 7 s (36 k-points) and 16 s (160 k-points) on 4 vCPUs (AMD EPYC).", "r²SCAN single point with band energies (10 atoms, 36 k-points, bands at 109 k-points): 9 s on 16 vCPUs (AMD EPYC).", "r²SCAN single point with band energies (10 atoms, 36 k-points, bands at 32 k-points): 14 s on 4 vCPUs (AMD EPYC).", "r²SCAN+SOC single point with band energies (10 atoms, 36 k-points, with a search for the band edges over many further k-points): 11 s on 16 vCPUs (Intel Xeon).", "r²SCAN single point with band energies (10 atoms, 36 k-points, bands at 2 k-points): 10 s on 4 vCPUs (Intel Xeon).", "Together these used 38 vCPU-minutes."]}}